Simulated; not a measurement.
{"formula": "Ge", "space_group": "Fd-3m", "property": "the electronic and static permittivities, Born charges and optical vibrations at Γ", "method": {"name": "a repeat of the dielectric response, starting from the crystal as relaxed in r²SCAN", "program": "VASP 6.6.1; our DFT code", "the_first_calculation_was_run_in": "r²SCAN", "as_run": ["The electronic permittivity wasn't repeated. In r²SCAN the least direct gap is only 0.37 eV, and under 1 eV VASP's response needs more k-points than we give it time for. The ions' part of the permittivity wasn't repeated."], "the_first_calculation_in_general": "Perturbation theory gives the electronic permittivity and, except in most magnets, the Born charges. Where it can't take the ground state's functional, another stands in. Harmonic vibrations give the ions' part. Against measurements, r²SCAN's electronic permittivity was typically 5% off (HSE06's 2%), at worst 31% high or 66% low, and the top frequency 3%. Across 120 crystals, r²SCAN's static permittivity was typically 4% off below 20, and 21% above. Our DFT code gives the electrons' response and force constants. A repeat uses VASP. Our own scripts take slopes where runs give only forces or Berry phases, impose symmetry and sum rules, find the modes, and apply Gonze and Lee's formulas."}, "caution": "Some of these results are doubtful; see the notes after them.", "structure": {"origin_choice": 2, "cell": {"a": 5.673}, "sites": [["Ge", "8a", 0.125, 0.125, 0.125]], "relaxed_in": "r²SCAN", "starting_structure": "a measured one from the Crystallography Open Database"}, "values": {"lowest_optical_vibration_at_Γ_in_cm⁻¹": 298, "highest_vibration_at_Γ_without_the_longitudinal_shift_in_cm⁻¹": 298}, "notes_on_the_results": {"notes": ["The electronic permittivity wasn't repeated. In r²SCAN the least direct gap is only 0.37 eV, and under 1 eV VASP's response needs more k-points than we give it time for. The ions' part of the permittivity wasn't repeated.", "The Born charges weren't repeated either, so only the lowest and highest transverse frequencies count as repeated.", "VASP calculated the vibrations at Γ from displacements in r²SCAN, for the crystal as our DFT code relaxed it.", "Optical vibrations at Γ in cm⁻¹: 298 (×3)."]}, "run_times": {"this_calculation": ["Our DFT code, r²SCAN DFPT Γ-point phonons with their ground state (2 atoms, 9×9×9 k-mesh): 9 s on 4 vCPUs (Intel Xeon)."]}}